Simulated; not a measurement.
{"material": "amorphous SiO₂/largely crystalline HfO₂ with an oxide layer of 50% Tb and 50% W", "family": "dipole layers between amorphous silica and largely crystalline hafnia", "design": {"dopant": "W", "codopant": "Tb", "share": 50}, "added_cations_1e14_per_cm2": {"Tb": 3.63, "W": 3.63}, "method": "Learned potentials made this structure. NEP89 quenched the two films, and PET-MAD relaxed them, and then, with every mass set to 25 u, melted the middle of the stack at 5000 K, held it at 3200 K for 4.5 ps, cooled it to 1400 K in 9 ps and then to 100 K, and relaxed it. r²SCAN in our DFT code at 500 eV (PAW, Γ point, dipole correction) then relaxed it for up to 12 steps, towards 0.12 eV/Å. Atoms tagged 0 stayed where the potentials put them, and those tagged 2 moved as one body. The undoped stacks' and crystalline oxides' values were calculated beforehand in our DFT code, with the same PAW files. A threshold shift is the vacuum step of a blank, which is the same stack with a layer of HfO₂, less this stack's. The learned potential is poor for open 4f shells, so it melted Y in place of Tb, and only the DFT relaxation tells the two apart. There Tb is trivalent, with its 4f electrons held in the core, so their levels are left out of the gap.", "check_against_measurements": "This method missed its check: for six elements, differences between mean shifts were 0.32 V off, where 0.25 was allowed and predicting no change gives 0.44. That supports a large change's direction, and not its size. The other quantities are unchecked. No measured shift was compared for Tb. No measured shift was compared for W.", "limits": "There is no silicon channel, gate metal or fixed charge, and the layer was put at the interface by hand. The potentials have no explicit long-range electrostatics. PET-MAD's energies favour large dipoles more than r²SCAN's do, so it probably exaggerates differences between layers. The slab's free faces can set its gap. The melt's height is fixed by an assumed volume for each oxide, which the added thickness mostly repeats.", "note": "This is one small glass. Its step scatters from glass to glass by 0.6 to 1.2 V, depending on the layer, so only the mean of many is a prediction. A state's shares are as our DFT code divides it among the atoms, and another division would give other shares.", "caution": "Some of these results are doubtful; see the notes after them.", "zero_of_the_shifts": "The blank only adds HfO₂ to HfO₂, which should shift nothing, yet its vacuum step lies 0.26 ± 0.05 V from that of the stack with no layer, for an unknown cause. So the zero of these shifts is unsure by about that much, and those from the blank were mostly more negative than the measured ones. This layer's mean shift is negative from the blank and positive from the stack with no layer, so the calculation doesn't show which way it moves a threshold.", "threshold_shift_of_all_cells_V": {"mean": -0.208, "standard_error": 0.063, "cells": 125, "mean_from_the_stack_with_no_layer": 0.048}, "r2SCAN": {"vacuum_step_hafnia_less_silica_eV": -1.667, "slab_gap_eV": 2.861, "highest_filled_state_shares": {"Si": 0.03, "O": 0.95, "Hf": 0.0, "W": 0.0, "Tb": 0.01}, "lowest_empty_state_shares": {"Si": 0.0, "O": 0.39, "Hf": 0.05, "W": 0.54, "Tb": 0.02}, "threshold_shift_V": -0.354, "largest_force_left_eV_per_angstrom": 0.281, "dopants": {"Tb": {"effective_coordination_number": 6.01, "oxygen_bond_angstrom": 2.308, "share_of_its_oxygens_on_Si": 0.23, "share_of_its_oxygens_on_Hf": 0.58}, "W": {"effective_coordination_number": 4.52, "oxygen_bond_angstrom": 1.844, "share_of_its_oxygens_on_Si": 0.14, "share_of_its_oxygens_on_Hf": 0.57}}, "Si_O_Si_bridges": 44, "oxygens_on_one_Si": 8, "O_O_bonds": 0}, "structure_from_the_learned_potentials": {"cell_angstrom": [10.5, 10.5, 30.0], "elements": "Si O O Si O O Si O O O O O O O O O O O Si Si O Si O O O O Si Si O O Si O O Si Si O Si O Si Si O O O O Si Si O O O O O O O Si Si O O O Si Si Si O O Si O O O Si O O O Si O Hf Hf O Hf O O O Hf O O Hf O O O O O O Hf Hf Hf O O O O Hf O Hf Hf O O Hf Hf O O Hf O Hf Hf O Hf O Hf O Hf O O O O O Hf O O Hf O O O Hf O O O O O O O O O O O Hf O Hf O W O O Tb O O O W O W O O Tb O O O O W O Tb O Tb O O O", "tags": "11011001011100100110111101100100010001010000011110010010001101101000101011122212211221222112121122221112122112222112111122112212112121122122111211111111111111111111111111", "positions_angstrom": [[3.664, 9.852, 11.44], [3.53, 6.687, 9.906], [6.627, 9.704, 5.527], [0.951, 0.552, 11.474], [7.994, 6.233, 12.32], [6.718, 4.893, 7.721], [4.509, 2.993, 8.434], [5.904, 2.883, 9.24], [7.6, 8.615, 7.819], [0.503, 0.397, 13.042], [1.187, 9.529, 15.295], [7.069, 9.537, 10.604], [5.556, 5.339, 5.384], [1.045, 4.351, 6.045], [4.193, 9.697, 9.92], [8.348, 3.036, 8.384], [1.243, 9.675, 5.658], [7.33, 4.635, 10.379], [2.448, 7.137, 11.029], [0.204, 8.68, 6.435], [2.787, 0.888, 14.24], [6.587, 9.737, 12.173], [2.582, 0.539, 11.455], [1.123, 7.44, 10.151], [4.457, 6.346, 7.504], [7.389, 0.427, 12.941], [6.663, 6.795, 13.273], [7.862, 9.688, 6.604], [9.864, 2.401, 6.348], [9.99, 4.222, 10.566], [4.021, 10.445, 8.544], [7.293, 3.114, 5.936], [2.915, 6.08, 5.411], [0.674, 3.284, 10.051], [3.371, 5.82, 8.566], [4.822, 3.277, 6.855], [7.117, 3.914, 8.965], [9.127, 8.102, 9.858], [1.555, 5.878, 6.3], [6.918, 6.03, 11.031], [3.652, 4.265, 8.984], [3.831, 10.454, 5.423], [1.917, 5.953, 7.882], [3.85, 1.557, 8.633], [6.113, 4.17, 6.382], [1.275, 0.428, 14.468], [6.774, 7.097, 9.844], [2.979, 8.447, 11.84], [5.01, 10.142, 12.292], [1.891, 1.73, 6.276], [5.171, 9.845, 7.562], [2.026, 3.722, 10.854], [8.015, 0.734, 7.093], [0.844, 2.901, 6.781], [2.176, 4.396, 12.348], [9.223, 9.119, 5.926], [2.683, 10.059, 7.708], [0.941, 3.118, 8.394], [0.143, 8.588, 9.626], [7.607, 8.438, 9.472], [2.395, 0.167, 6.222], [5.652, 6.149, 12.074], [5.5, 0.456, 17.339], [8.362, 2.306, 6.914], [0.391, 9.829, 10.6], [4.749, 7.971, 5.505], [0.517, 7.113, 6.043], [4.431, 6.442, 5.889], [2.17, 6.024, 12.115], [0.293, 8.938, 8.042], [0.336, 1.816, 10.717], [5.069, 9.499, 5.963], [10.267, 0.104, 20.952], [7.457, 0.553, 17.77], [4.288, 0.539, 15.467], [3.728, 9.169, 22.797], [4.845, 7.42, 23.085], [6.21, 0.418, 24.558], [5.05, 9.074, 19.151], [3.726, 5.674, 22.797], [4.843, 0.419, 23.083], [9.555, 3.377, 17.508], [10.323, 7.595, 20.971], [7.509, 9.163, 24.186], [3.728, 2.171, 22.795], [2.318, 10.468, 20.2], [8.978, 5.666, 22.797], [6.254, 2.163, 22.599], [8.653, 0.413, 24.608], [5.528, 1.814, 14.573], [3.852, 0.25, 18.584], [2.26, 9.168, 24.19], [1.046, 5.821, 20.554], [3.404, 3.921, 24.609], [4.96, 5.635, 18.806], [4.115, 2.167, 19.376], [8.653, 3.912, 24.607], [4.843, 3.922, 23.083], [8.658, 7.415, 24.614], [7.505, 2.163, 24.184], [2.471, 8.27, 16.115], [7.341, 0.662, 19.929], [6.953, 2.674, 18.436], [2.257, 2.17, 24.185], [3.25, 4.6, 17.834], [0.961, 3.92, 24.559], [8.98, 9.163, 22.796], [6.281, 5.669, 20.452], [7.674, 5.405, 18.507], [10.097, 7.415, 23.089], [10.093, 3.915, 23.084], [1.008, 9.158, 22.606], [7.508, 5.664, 24.186], [9.663, 0.779, 17.787], [6.558, 9.303, 20.404], [3.409, 7.422, 24.616], [5.992, 2.237, 20.426], [2.431, 4.586, 19.74], [3.557, 3.986, 13.036], [4.692, 4.063, 16.556], [6.256, 9.161, 22.602], [6.216, 7.415, 24.559], [6.591, 4.186, 17.188], [10.488, 3.889, 20.923], [6.211, 3.918, 24.557], [2.257, 5.67, 24.189], [5.11, 0.419, 21.009], [1.004, 2.163, 22.601], [9.218, 2.279, 13.886], [3.84, 7.467, 19.158], [6.255, 5.665, 22.601], [3.02, 0.982, 16.956], [1.006, 5.664, 22.603], [5.013, 3.974, 21.032], [1.311, 2.195, 18.68], [3.404, 0.421, 24.608], [8.977, 2.162, 22.793], [2.922, 6.482, 17.478], [0.966, 7.414, 24.564], [0.962, 0.42, 24.559], [10.422, 6.731, 16.851], [9.029, 4.036, 19.436], [4.938, 7.225, 20.948], [10.094, 0.414, 23.084], [6.303, 6.085, 14.633], [0.556, 5.562, 15.688], [1.807, 6.616, 14.945], [7.295, 3.435, 15.62], [8.975, 7.475, 18.736], [7.654, 9.18, 18.395], [4.064, 9.039, 15.395], [1.476, 4.203, 16.662], [0.886, 9.298, 20.451], [9.612, 5.228, 14.775], [7.546, 1.844, 14.194], [0.227, 8.981, 18.86], [7.784, 0.84, 15.773], [5.286, 4.071, 14.121], [7.53, 3.925, 20.7], [0.599, 1.555, 15.54], [2.214, 7.554, 20.33], [10.158, 5.657, 19.185], [0.245, 2.048, 17.253], [7.465, 7.408, 20.389], [9.332, 4.191, 12.632], [7.081, 3.302, 13.063], [2.252, 2.473, 20.639], [2.884, 8.944, 17.986], [0.905, 4.106, 13.298], [6.765, 8.402, 13.104]]}, "structure_after_r2SCAN": {"cell_angstrom": [10.5, 10.5, 30.0], "elements": "Si O O Si O O Si O O O O O O O O O O O Si Si O Si O O O O Si Si O O Si O O Si Si O Si O Si Si O O O O Si Si O O O O O O O Si Si O O O Si Si Si O O Si O O O Si O O O Si O Hf Hf O Hf O O O Hf O O Hf O O O O O O Hf Hf Hf O O O O Hf O Hf Hf O O Hf Hf O O Hf O Hf Hf O Hf O Hf O Hf O O O O O Hf O O Hf O O O Hf O O O O O O O O O O O Hf O Hf O W O O Tb O O O W O W O O Tb O O O O W O Tb O Tb O O O", "tags": "11011001011100100110111101100100010001010000011110010010001101101000101011122212211221222112121122221112122112222112111122112212112121122122111211111111111111111111111111", "positions_angstrom": [[3.62, 9.916, 11.384], [3.556, 6.8, 9.818], [6.627, 9.704, 5.527], [0.821, 0.542, 11.262], [7.917, 6.429, 12.195], [6.718, 4.893, 7.721], [4.509, 2.993, 8.434], [5.893, 2.911, 9.273], [7.6, 8.615, 7.819], [0.456, 0.375, 12.828], [1.183, 9.66, 15.093], [7.078, 9.522, 10.523], [5.556, 5.339, 5.384], [1.045, 4.351, 6.045], [4.23, 9.681, 9.904], [8.348, 3.036, 8.384], [1.243, 9.675, 5.658], [7.339, 4.726, 10.338], [2.5, 7.199, 10.976], [0.204, 8.68, 6.435], [2.891, 0.725, 13.756], [6.57, 9.79, 12.056], [2.452, 0.502, 11.142], [1.099, 7.464, 10.214], [4.457, 6.346, 7.504], [7.477, 0.474, 12.667], [6.668, 6.883, 13.269], [7.862, 9.688, 6.604], [9.864, 2.401, 6.348], [10.027, 4.369, 10.407], [4.021, 10.445, 8.544], [7.293, 3.114, 5.936], [2.915, 6.08, 5.411], [0.624, 3.292, 9.996], [3.371, 5.82, 8.566], [4.822, 3.277, 6.855], [7.117, 3.914, 8.965], [9.07, 7.91, 9.788], [1.555, 5.878, 6.3], [6.801, 6.08, 10.99], [3.652, 4.265, 8.984], [3.831, 10.454, 5.423], [1.917, 5.953, 7.882], [3.85, 1.557, 8.633], [6.113, 4.17, 6.382], [1.365, 0.454, 14.158], [6.596, 7.138, 9.821], [2.986, 8.497, 11.83], [4.995, 10.247, 12.213], [1.891, 1.73, 6.276], [5.171, 9.845, 7.562], [1.941, 3.618, 10.905], [8.015, 0.734, 7.093], [0.844, 2.901, 6.781], [2.174, 4.41, 12.304], [9.223, 9.119, 5.926], [2.683, 10.059, 7.708], [0.941, 3.118, 8.394], [0.058, 8.514, 9.592], [7.568, 8.386, 9.433], [2.395, 0.167, 6.222], [5.608, 6.107, 12.149], [5.78, 0.585, 16.825], [8.362, 2.306, 6.914], [0.142, 9.827, 10.484], [4.749, 7.971, 5.505], [0.517, 7.113, 6.043], [4.431, 6.442, 5.889], [2.435, 5.968, 11.952], [0.293, 8.938, 8.042], [0.177, 1.828, 10.567], [5.069, 9.499, 5.963], [10.432, 0.237, 20.308], [7.705, 0.864, 17.277], [4.449, 0.487, 14.96], [3.921, 9.353, 22.145], [5.038, 7.604, 22.434], [6.404, 0.602, 23.906], [5.305, 9.14, 18.555], [3.92, 5.858, 22.145], [5.036, 0.603, 22.431], [9.738, 3.786, 16.776], [10.487, 7.803, 20.294], [7.702, 9.347, 23.534], [3.921, 2.356, 22.143], [2.475, 10.782, 19.584], [9.172, 5.85, 22.146], [6.448, 2.348, 21.948], [8.846, 0.597, 23.956], [5.673, 1.846, 14.126], [4.132, 0.353, 18.093], [2.453, 9.352, 23.538], [1.214, 6.023, 19.916], [3.597, 4.105, 23.958], [5.256, 5.768, 18.122], [4.331, 2.378, 18.722], [8.846, 4.096, 23.955], [5.036, 4.106, 22.431], [8.851, 7.599, 23.962], [7.698, 2.347, 23.532], [2.485, 8.318, 15.752], [7.564, 0.945, 19.402], [7.204, 3.013, 17.858], [2.451, 2.354, 23.534], [3.292, 4.609, 17.244], [1.155, 4.104, 23.907], [9.173, 9.347, 22.145], [6.504, 5.879, 19.805], [7.882, 5.67, 17.926], [10.29, 7.599, 22.437], [10.286, 4.099, 22.432], [1.202, 9.342, 21.954], [7.701, 5.848, 23.534], [9.952, 1.302, 17.454], [6.815, 9.519, 19.766], [3.602, 7.606, 23.964], [6.186, 2.49, 19.768], [2.708, 4.896, 19.209], [3.395, 3.777, 13.078], [4.802, 4.15, 16.031], [6.449, 9.345, 21.95], [6.409, 7.599, 23.908], [6.694, 4.61, 16.557], [10.669, 4.07, 20.267], [6.405, 4.102, 23.906], [2.45, 5.854, 23.537], [5.269, 0.604, 20.302], [1.198, 2.347, 21.95], [9.334, 2.466, 13.389], [4.035, 7.543, 18.579], [6.449, 5.849, 21.949], [3.274, 1.018, 16.437], [1.199, 5.848, 21.952], [5.176, 4.168, 20.399], [1.754, 2.788, 17.903], [3.597, 0.605, 23.956], [9.17, 2.346, 22.142], [3.085, 6.549, 16.934], [1.159, 7.598, 23.913], [1.155, 0.604, 23.907], [10.765, 6.972, 16.299], [9.162, 4.235, 18.782], [5.098, 7.327, 20.334], [10.287, 0.598, 22.432], [6.469, 6.127, 14.653], [0.645, 5.771, 15.006], [1.883, 6.861, 14.316], [7.372, 3.528, 15.134], [9.214, 7.687, 18.104], [7.948, 9.492, 17.901], [4.12, 8.998, 15.001], [1.616, 4.409, 15.977], [1.109, 9.494, 19.784], [9.496, 5.722, 14.349], [7.682, 1.986, 13.803], [0.463, 9.213, 18.188], [8.127, 1.011, 15.32], [5.324, 4.066, 13.747], [7.727, 4.168, 20.122], [0.832, 1.783, 15.03], [2.396, 7.762, 19.763], [10.35, 5.823, 18.545], [0.481, 2.491, 16.655], [7.654, 7.622, 19.77], [9.227, 4.456, 12.397], [7.138, 3.421, 12.638], [2.495, 2.702, 20.019], [3.075, 9.061, 17.56], [0.859, 4.513, 13.281], [6.66, 8.484, 13.064]]}, "notes_on_the_results": {"known_limit": "Where our DFT code holds a lanthanide's 4f shell in the core, it uses pslibrary's PAW files with an added f projector. That projector was set by agreement with VASP, so a repeat in VASP isn't wholly independent. "}, "run_times": ["melt and quench of 2 cells with the learned potential PET-MAD, 64 runs (170 atoms): 2,822 to 5,839 s each on 4 vCPUs (AMD EPYC, Intel Xeon).", "r²SCAN relaxation in our DFT code, 128 runs (170 atoms): 163 to 1,241 s each on 16 vCPUs (AMD EPYC, Intel Xeon).", "HSE06 single point in our DFT code, 3 runs (170 atoms): 606 to 1,069 s each on 16 vCPUs (AMD EPYC, Intel Xeon)."]}